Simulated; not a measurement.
{"formula": "CaPd4Al6", "space_group": "P-6m2", "property": "plasma frequency and Fermi velocity", "method": {"name": "r²SCAN", "program": "The DFT code and BoltzTraP2 26.3.1", "known_error": "In our tests on 28 metals, its plasma frequencies missed the measured ones by 13% in the median and were mostly too high, most of all in the magnets Fe and FeSn, at 1.7 and 2.6 times the measured."}, "notes": ["BoltzTraP2 interpolated the bands from 108 irreducible k-points. The sums over the Fermi surface are at 300 K, without spin–orbit coupling. The plasma frequency is Drude's, unscreened. All electrons are taken to have one mean free path λ, which isn't calculated. Correlations that make electrons heavier are left out."], "values": {"plasma_frequency_eV": 5.19, "rms_fermi_velocity_1e5_m_per_s": 7.51, "resistivity_times_mean_free_path_1e-16_ohm_m2": 14.7, "lowest_plasma_frequency_eV": 4.03, "highest_plasma_frequency_eV": 6.96, "resistivity_times_mean_free_path_along_best_axis_1e-16_ohm_m2": 9.01, "resistivity_times_mean_free_path_along_worst_axis_1e-16_ohm_m2": 21.5}, "structure": {"cell": {"a": 7.234, "c": 4.072}, "sites": [["Ca", "1a", 0, 0, 0], ["Pd", "1c", "1/3", "2/3", 0], ["Pd", "3k", 0.7975, 0.2025, 0.5], ["Al", "3j", 0.5343, 0.4657, 0], ["Al", "3k", 0.2023, 0.7977, 0.5]], "relaxed_in": "r²SCAN", "starting_structure": "a calculated one from the Alexandria database"}, "ground_state": {"method": "r²SCAN", "program": "dft", "energy_above_hull_meV_per_atom": 56, "magnetic_order": "none"}, "notes_on_the_results": {"notes": ["The plasma frequency is 4.03 eV in the ab plane and 6.96 along c, with a root mean square of 5.19. On their own k-mesh, these sums have 0.31 states per eV and atom at the Fermi level.", "The resistivity times λ is 21.5 × 10⁻¹⁶ Ω m² in the ab plane and 9.01 along c, with a harmonic mean of 14.7."]}, "run_times": {"this_property": ["r²SCAN single point with band energies (11 atoms, 360 k-points, bands at 56 k-points): 35 s on 4 vCPUs (Intel Xeon).", "r²SCAN single point with band energies, 2 runs (11 atoms, 360 k-points): 12 s (bands at 108 k-points) and 19 s (bands at 320 k-points) on 16 vCPUs (AMD EPYC).", "BoltzTraP2, band interpolation and Boltzmann transport, 2 runs (11 atoms): 10 s (6 bands, 56 irreducible k-points) and 10 s (7 bands, 108 irreducible k-points) on 4 vCPUs (AMD EPYC).", "Together these used 12 vCPU-minutes."]}}